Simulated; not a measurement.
{"material": "amorphous Zr₅₀Ti₃₀Bi₂₀ oxide", "nominal_atomic_percent": {"Bi": 6.9, "O": 65.52, "Ti": 10.34, "Zr": 17.24}, "how_its_cells_were_made": "The learned potential PET-MAD-S 1.6 cooled 6 melts of about 98 atoms (starting temperature 3500 to 4300 K) at 78 to 95 K/ps, with its pressure corrected to DFT's, to 45% of their starting temperature, and then to 300 K in a few ps. VASP, in r²SCAN+rVV10 without spin, then relaxed each glass's atoms and volume at 0 K. Springs kept the hot anions from pairing. So fast a quench leaves more disorder than a real glass has, and the composition may really crystallise or unmix.", "cell": "Number 2 of 6. One cell's values scatter about the glass's.", "atoms_in_the_cell": {"Bi": 8, "O": 66, "Ti": 10, "Zr": 17}, "structure": {"method": "A learned potential's quench, last relaxed in r²SCAN+rVV10 by our DFT code.", "cubic_cell_side_angstrom": 11.038, "positions_angstrom": {"Bi": [[10.92, 7.31, 8.77], [10.84, 9.55, 2.32], [7.52, 3.56, 5.89], [2.59, 7.86, 0.38], [10.82, 6.75, 4.93], [5.05, 0.51, 6.76], [10.57, 0.96, 9.84], [2.94, 5.58, 7.92]], "O": [[1.04, 8.02, 1.75], [8.79, 3.22, 9.83], [9.27, 7.84, 6.12], [6.44, 3.4, 8.05], [0.68, 8.77, 7.25], [6.14, 2.77, 2.95], [7.24, 9.96, 2.85], [6.49, 7.8, 4.44], [7.67, 6.44, 1.16], [3.75, 3.66, 4.2], [6.59, 0.7, 8.36], [0.35, 2.22, 3.82], [5.25, 2.21, 10.79], [6.75, 1.62, 5.6], [5.05, 5.15, 1.79], [1.68, 6.1, 9.5], [1.39, 8.77, 9.9], [3.36, 3.04, 1.84], [3.45, 7.69, 7.95], [5.58, 7.32, 10.11], [8.14, 6.45, 9.71], [7.25, 8.92, 9.17], [3.86, 0.76, 1.91], [5.96, 10.69, 0.63], [0.54, 2.87, 1.08], [9.22, 0.16, 4.78], [3.04, 10.33, 6.53], [6.75, 5.48, 3.62], [2.57, 5.19, 0.9], [4.14, 9.72, 9.3], [5.53, 7.93, 2.04], [1.32, 0.49, 8.55], [3.59, 9.34, 3.86], [0.4, 0.49, 5.93], [3.54, 9.71, 0.86], [9.78, 10.46, 8.32], [10.39, 5.18, 9.69], [2.69, 2.84, 7.02], [0.19, 0.09, 0.63], [6.6, 4.35, 10.68], [0.22, 3.35, 6.12], [9.11, 2.44, 6.87], [4.59, 5.15, 9.19], [9.74, 5.08, 4.21], [9.48, 7.71, 3.4], [10.56, 5.15, 1.16], [8.02, 9.96, 6.65], [8.44, 3.84, 1.74], [8.41, 5.04, 7.51], [1.4, 10.85, 2.87], [8.85, 2.61, 4.15], [2.79, 3.56, 9.88], [5.62, 9.35, 7.0], [0.55, 3.02, 9.06], [8.18, 0.44, 10.24], [8.28, 8.9, 0.76], [2.44, 1.16, 10.72], [0.36, 9.2, 4.63], [3.53, 6.34, 3.6], [3.98, 1.14, 8.67], [0.17, 5.83, 7.19], [8.28, 1.07, 1.89], [5.44, 0.47, 3.79], [1.35, 4.52, 3.57], [6.13, 6.85, 7.43], [2.93, 1.29, 4.44]], "Ti": [[2.93, 4.75, 2.73], [10.23, 1.81, 5.33], [6.74, 4.33, 2.26], [7.72, 10.74, 0.92], [5.22, 6.6, 3.23], [7.23, 7.67, 10.71], [2.39, 2.1, 8.67], [4.36, 2.0, 3.26], [7.92, 10.44, 8.48], [5.06, 8.34, 8.5]], "Zr": [[7.0, 2.31, 9.66], [2.18, 9.71, 8.25], [10.3, 3.81, 2.85], [4.86, 9.96, 2.51], [2.1, 10.33, 4.74], [6.66, 5.34, 8.7], [1.71, 1.28, 1.53], [10.12, 9.89, 6.22], [10.2, 4.07, 7.81], [1.96, 2.97, 5.08], [7.54, 0.9, 3.81], [4.39, 4.09, 11.03], [0.97, 4.39, 10.76], [7.77, 7.94, 2.66], [4.22, 0.3, 10.68], [8.86, 4.95, 0.04], [7.19, 8.12, 6.25]]}}, "density": {"method": "The volume that VASP's r²SCAN+rVV10 gave after the learned potential's quench.", "known_error": "It was 4% from the measured density (root mean square) in 45 oxide glasses and dense films.", "g_per_cm3": 5.87}, "thermal_conductivity": {"method": "Calculated by the harmonic theory of Allen and Feldman, in r²SCAN+rVV10 without spin, by our plane-wave PAW DFT code. That relaxed the cell's atoms again at its volume, to 0.003 eV/Å, and found its force constants by perturbation theory, at 500 eV and Γ. They were interpolated to 4×4×4 wavevectors, with the long-ranged forces of the Born charges. A mode's diffusivity sums its couplings to the others by the heat flux, and we gave that sum's delta function a Gaussian's standard deviation of 1.1 meV, which is four spacings of the lower half of the modes. The modes have Bose–Einstein statistics, and the structure is frozen at every temperature. Anharmonicity, the long free paths of sound waves, any electrons' heat and a film's interfaces are left out.", "known_error": "It usually reads low, and it failed its check on films. For about 55 bulk oxide glasses at room temperature, it gave a median 0.8 of the measured value, and 0.65 to 1.1 for eight in ten. About a quarter of those were measured as diffusivities, which we multiplied by our own heat capacities. For 19 oxide and nitride films the median was 0.8 too, but that range was 0.5 to 1.6, and it predicted the changes between one laboratory's films no better than assuming none. In–Zn and In–Ga–Zn oxides read 0.45 to 0.75, and no oxide of Hf or Zr could be checked. Other temperatures are nearly unchecked, and the cold values can be much lower still, as Si₃N₄'s was at 100 K.", "at_300_k_w_per_m_k": 0.796, "along_x_y_and_z_at_300_k_w_per_m_k": [0.802, 0.809, 0.776], "by_temperature_w_per_m_k": {"100 K": 0.365, "150 K": 0.526, "200 K": 0.647, "250 K": 0.734, "300 K": 0.796, "400 K": 0.873, "500 K": 0.916, "600 K": 0.941}}, "dielectric_response": {"method": "Perturbation theory in r²SCAN+rVV10 by our DFT code, on a shifted 2×2×2 mesh, with the ions' part from the harmonic modes at Γ. One soft mode can dominate that part in a cell.", "known_error": "These weren't themselves checked against measurements. In 356 oxide cells both constants were a median 2% above those of a method in VASP, whose static constant erred by about 25% against measured oxides. That one was 1.6 to 1.8 times too high for five of nine films with much La or Zr, and only 0.4 to 0.6 of the four highest measured constants, those of Nb₂O₅, SrTa₂O₆, LaLuO₃ and a bismuth borate.", "electronic_dielectric_constant": 4.93, "static_dielectric_constant": 24.4, "mean_born_charges_e": {"Bi": 4.22, "O": -2.57, "Ti": 4.71, "Zr": 5.21}}, "run_times": ["r²SCAN+rVV10 relaxation, perturbation theory with a field and Allen–Feldman sums in our DFT code (101 atoms): 597 s on 16 vCPUs (AMD EPYC)."]}